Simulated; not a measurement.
{"formula": "MgBe2Se3", "space_group": "Cc", "property": "vacancy", "of": {"defect": "Se vacancy", "site": ["Se", "4a", 0.3549, 0.3986, 0.0964], "charge": 0}, "method": {"name": "r²SCAN supercell, relaxed in a fixed cell", "program": "dft", "known_error": "In 25 pure metals the vacancy's energy was 0.3 eV from the measured one on average and up to 1.1 eV off, and five vacancies other than O's in compounds with a gap were 0.2 to 1.1 eV too low; no alloy or metallic compound was checked, and of magnetic compounds only two oxides, whose O vacancies were 0.3 and 0.9 eV too high."}, "notes": ["It is in a supercell of 60 atoms that repeats every 10.7 Å.", "In the compound the chemical potential of Se is at most its element's, and wherever it is lower, the vacancy costs less by as much.", "Only the neutral defect was calculated, though in a crystal with a gap a charged one may cost less.", "An element's sites are numbered in the order in which the structure lists them.", "The remaining notes are on the crystal's structure and ground state.", "The gap in r²SCAN is typically 20 to 30% too narrow, by our tests."], "values": {"formation_energy_with_its_atom_put_in_its_element_eV": 4.34, "the_same_with_no_atom_moved_eV": 5.01, "element_as": "trigonal Se (space group P3_121)", "change_of_net_moment_muB": 0.0}, "structure": {"cell": {"a": 6.624, "b": 11.589, "c": 6.565, "beta": 108.44}, "sites": [["Mg", "4a", 0, 0.0877, 0], ["Be", "4a", 0.0024, 0.4167, 0.9946], ["Be", "4a", 0.4961, 0.2431, 0.9937], ["Se", "4a", 0.3549, 0.3986, 0.0964], ["Se", "4a", 0.3594, 0.2315, 0.6274], ["Se", "4a", 0.4054, 0.0803, 0.1305]], "relaxed_in": "r²SCAN", "starting_structure": "a calculated one from the Alexandria database"}, "ground_state": {"method": "r²SCAN", "program": "dft", "energy_above_hull_meV_per_atom": 51, "magnetic_order": "none"}, "notes_on_the_results": {"notes": ["Of the sites that DFT relaxed, the cheapest is Se1.", "Relaxing moves the nearest atoms: 2 Be by between 0.14 Å inwards and 0.22 Å outwards; 2 Mg by 0.51 Å inwards on average. The distances that shorten by 0.4 Å or more, to under 3.6 Å, are 1 Mg–Mg from 3.86 to 3.10 Å and 2 Be–Mg from 3.85 to 3.23 Å.", "The crystal's gap in r²SCAN is 3.18 eV, and the vacancy leaves 2.0 electrons in it, about 0.8 eV above the valence band.", "A learned potential (PET-OMat) gave DFT its first guesses, and found no other low minimum by pushing the atoms around this vacancy. From the undistorted crystal, DFT reached the same energy. Also relaxed: Se2, 0.41 eV higher (its largest move is Mg's 0.77 Å, its shortest new contact is Be–Mg at 3.07 Å and its highest filled level lies about 1.2 eV above the valence band); Se3, 0.46 eV higher (its largest move is Mg's 0.72 Å, its shortest new contact is Be–Mg at 3.11 Å and its highest filled level lies about 1.2 eV above the valence band)."]}, "run_times": {"this_property": ["The learned potential PET-OMat, relaxations of a supercell with a vacancy (59 atoms, 3 defect positions): 77 s on 16 vCPUs (AMD EPYC).", "r²SCAN relaxation in a fixed cell, 7 runs (6 k-points): from 15 s (59 atoms, 6 steps) to 72 s (59 atoms, 9 steps) on 16 vCPUs, summing to 4.8 min.", "r²SCAN single point, 16 runs (59 atoms): from 10 s (6 k-points) to 67 s (6 k-points, spin-polarised) on 16 vCPUs, summing to 12 min.", "r²SCAN single point, 2 runs (12 atoms): 12 s (30 k-points) and 24 s (90 k-points) on 4 vCPUs (Intel Xeon).", "Together these used 4.7 vCPU-hours.", "Its runs, timed or not, include those on the perfect crystal, but not any shared ones behind its element's energy."]}}